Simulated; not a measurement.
{"formula": "C13H12Br2N2Zn", "space_group": "P-1", "property": "relaxed structure and formation energy", "method": {"name": "r²SCAN+rVV10", "program": "dft", "known_error": "On molecular and organic crystals with hydrogen in our tests, none with a Hubbard U, it put 14 formation energies 0.1 eV per atom below their measured enthalpies, and made volumes 5% too small, on average. Its competing phases and elements may have used any of our builds. Put on one zero, their energies agreed within 0.13 meV per atom in nine of ten, but about one magnetic run in fifty ended in another state."}, "notes": ["The hull is built from a list of measured and predicted phases of these elements, in the same method. Most of those were relaxed by a learned potential and then loosely by DFT, which in a few left the potential's cell as it was.", "The formation energy leaves out zero-point energy, which matters with so much hydrogen.", "The cohesive energy is relative to free atoms, and not to free molecules.", "An organic compound can lie far above the hull and still keep, since its bonds change only over high barriers.", "The groups are judged by their atoms' distances, and leave out bonds to metals.", "A label such as N1 counts that element's sites, in the structure's order.", "The formation energy is relative to N₂ molecules, H₂ molecules, hcp Zn, graphite and solid Br₂.", "Our list of phases has no other structure of this formula, so none was compared."], "caution": "Some of these results are doubtful; see the notes after them.", "structure": {"cell": {"a": 7.184, "b": 7.645, "c": 13.947, "alpha": 83.8, "beta": 88.67, "gamma": 63.84}, "sites": [["N", "2i", 0.1788, 0.1059, 0.3966], ["N", "2i", 0.2413, 0.0677, 0.2072], ["H", "2i", 0.04, 0.2746, 0.5072], ["H", "2i", 0.0861, 0.4696, 0.1055], ["H", "2i", 0.2314, 1.0077, 0.6368], ["H", "2i", 0.2589, 0.7237, 0.9553], ["H", "2i", 0.2464, 0.7615, 0.1301], ["H", "2i", 0.2541, -0.0125, 0.8365], ["H", "2i", 0.2451, 0.2886, 0.8908], ["H", "2i", 0.2478, 0.4734, 0.0095], ["H", "2i", 0.3574, 0.3525, 0.1241], ["H", "2i", 0.4395, 0.7723, 0.245], ["H", "2i", 0.4545, 0.3614, 0.5854], ["H", "2i", 0.4943, 0.6842, 0.5914], ["Zn", "2i", 0.0536, 0.3084, 0.2783], ["C", "2i", 0.1516, 0.1312, 0.4897], ["C", "2i", 0.2566, 0.8538, 0.9801], ["C", "2i", 0.2524, 0.8742, 0.0775], ["C", "2i", 0.2528, 0.0035, 0.9129], ["C", "2i", 0.2445, 0.046, 0.1081], ["C", "2i", 0.2383, 0.1993, 0.0409], ["C", "2i", 0.2445, 0.1734, 0.9434], ["C", "2i", 0.2329, 0.3823, 0.072], ["C", "2i", 0.2607, 0.9818, 0.5619], ["C", "2i", 0.3174, 0.9313, 0.3708], ["C", "2i", 0.3391, 0.9152, 0.268], ["C", "2i", 0.4051, 0.8016, 0.5361], ["C", "2i", 0.4341, 0.7755, 0.439], ["Br", "2i", 0.1094, 0.5793, 0.3105], ["Br", "2i", 0.2922, 0.6072, 0.765]], "relaxed_in": "r²SCAN+rVV10", "before_relaxation": {"source": "a measured one from the Crystallography Open Database", "space_group": "P-1", "cell": {"a": 7.519, "b": 7.573, "c": 14.052, "alpha": 85.18, "beta": 89.65, "gamma": 63.74}, "sites": [["N", "2i", 0.1836, 0.1066, 0.3962], ["N", "2i", 0.2431, 0.079, 0.2078], ["H", "2i", 0.0577, 0.2464, 0.5089], ["H", "2i", 0.1263, 0.4748, 0.1], ["H", "2i", 0.24, 0.9912, 0.6242], ["H", "2i", 0.2442, 0.7568, 0.955], ["H", "2i", 0.2442, 0.7883, 0.1191], ["H", "2i", 0.2486, 0.0055, 0.8474], ["H", "2i", 0.2527, 0.2841, 0.9009], ["H", "2i", 0.2903, 0.4573, 0.0234], ["H", "2i", 0.3569, 0.3469, 0.1285], ["H", "2i", 0.4302, 0.805, 0.2402], ["H", "2i", 0.4624, 0.3403, 0.5875], ["H", "2i", 0.4863, 0.6932, 0.5761], ["Zn", "2i", 0.0541, 0.317, 0.282], ["C", "2i", 0.1557, 0.1252, 0.4893], ["C", "2i", 0.2458, 0.8708, 0.9777], ["C", "2i", 0.2456, 0.8894, 0.0747], ["C", "2i", 0.2483, 0.0185, 0.9141], ["C", "2i", 0.2476, 0.0581, 0.1072], ["C", "2i", 0.2486, 0.2085, 0.0436], ["C", "2i", 0.2502, 0.1844, 0.9459], ["C", "2i", 0.2562, 0.3872, 0.0767], ["C", "2i", 0.2642, 0.9745, 0.5583], ["C", "2i", 0.3235, 0.9354, 0.3684], ["C", "2i", 0.3432, 0.9254, 0.2649], ["C", "2i", 0.409, 0.7986, 0.53], ["C", "2i", 0.439, 0.7789, 0.4337], ["Br", "2i", 0.1172, 0.5848, 0.3139], ["Br", "2i", 0.2749, 0.6093, 0.7575]]}}, "values": {"formation_energy_eV_per_atom": -0.119, "energy_above_hull_meV_per_atom": 185, "cohesive_energy_eV_per_atom": 4.87, "band_gap_eV": 1.87, "gap_is_direct": false, "least_direct_gap_eV": 1.91, "density_g_per_cm3": 2.05, "volume_Å3_per_atom": 11.39, "magnetic_order": "none", "covalent_groups_of_non_metals_per_formula_unit": {"C13H12N2": 1}, "dimensions_of_bonding": 0, "is_polar": false, "nearest_neighbours_Å": {"H–C": 1.08, "N–C": 1.29, "C–C": 1.38, "N–Zn": 2.05, "Zn–Br": 2.35}, "neighbours": {"N1 and N2": "2 C at 1.29 to 1.41 Å (119° apart) and 1 Zn at 2.05 to 2.08 Å", "H1, H2, H3, H4, H5, H6, H7, H8, H9, H10, H11 and H12": "1 C at 1.08 to 1.09 Å", "Zn": "2 N at 2.05 and 2.08 Å (81° apart) and 2 Br at 2.35 and 2.36 Å [ZnN₂Br₂, with angles of 81 to 129°]", "C1 and C11": "1 H at 1.09 Å, 1 N at 1.29 to 1.33 Å and 1 C at 1.39 to 1.45 Å (N–C–C 120 to 122°)", "C2, C3, C4, C7, C9, C12 and C13": "1 H at 1.08 to 1.09 Å and 2 C at 1.38 to 1.40 Å (C–C–C 119 to 121°)", "C5 and C10": "2 C at 1.39 to 1.45 Å and 1 N at 1.35 to 1.41 Å", "C6": "3 C (1 at 1.39, 1 at 1.40 and 1 at 1.49 Å)", "C8": "3 H at 1.09 Å and 1 C at 1.49 Å", "Br1 and Br2": "1 Zn at 2.35 to 2.36 Å"}, "lowest_mixture_of_other_formulas": [{"formula": "C", "share_of_atoms": 0.383}, {"formula": "Zn(NH3)2Br2", "space_group": "Pnma", "share_of_atoms": 0.367, "formation_energy_eV_per_atom": -0.655, "structure_is_by_analogy": true}, {"formula": "CH4", "space_group": "I-43m", "share_of_atoms": 0.25, "formation_energy_eV_per_atom": -0.258, "structure_is_from": "the Materials Project"}], "energy_above_that_mixture_meV_per_atom": 185}, "measured": ["Measured at 160 K: a = 7.519 Å, b = 7.573 Å, c = 14.052 Å, α = 85.18°, β = 89.65° and γ = 63.74° (Dalton transactions, 2015; COD 7033351). The relaxed volume is 4.4% smaller. In the measured cell, the relaxed fractional coordinates put every atom but H within 0.21 Å of its measured place, and every H within 0.35 Å. A measured place of H is often rough, above all where it was found with X-rays, which hardly see H and put it too near the atom that it is bonded to."], "notes_on_the_results": {"notes": ["DFT reaches this structure both by itself and after a learned potential has taken the relaxation's first steps. No distortion of lower symmetry was looked for, except any that an order of spins or orbitals brings, so the crystal may be unstable against one.", "The strongest bonds, judged by their lengths, form separate ZnC₁₃N₂H₁₂Br₂ groups, and the shortest contact between those is H–H at 2.01 Å. Between atoms other than H it is C–C at 3.33 Å.", "No moments survive from a start with parallel spins.", "The band gap is indirect, from the zone-boundary point k = (0, 0.5, 0) to the zone-boundary point k = (0.5, 0, 0). The least direct gap lies at Γ. Here k is in the reciprocal axes of the conventional cell.", "In our tests on crystals of molecules, so narrow a gap in r²SCAN+rVV10 was typically 25 to 40% narrower than HSE06's, which may itself be too narrow."]}, "run_times": {"relaxation_and_ground_state": ["The learned potential PET-MAD, first guess at the structure, which DFT may not use (60 atoms): 20 s on 4 vCPUs (Intel Xeon).", "r²SCAN+rVV10 single point, 2 runs (60 atoms, 18 k-points, spin-polarised): 22 to 32 s each on 16 vCPUs (Intel Xeon).", "r²SCAN+rVV10 relaxation, 4 runs (60 atoms): from 20 s (18 k-points, 2 steps) to 53 s (72 k-points, 2 steps) on 16 vCPUs (Intel Xeon), summing to 2.9 min.", "r²SCAN+rVV10 single point with band energies, 2 runs (60 atoms, 18 k-points): 14 s (bands at 53 k-points) and 48 s (bands at 36 k-points) on 16 vCPUs.", "Together these used 79 vCPU-minutes."]}}